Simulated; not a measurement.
{"formula": "Fe(C4H4N8)(SCN)2·2H2O", "space_group": "C2/c", "property": "a calculation that gave no result", "of": {"calculation": "a sum over the Fermi surface"}, "method": {"name": "a sum over the Fermi surface, for the crystal as relaxed in r²SCAN+rVV10", "program": "dft"}, "notes": ["The remaining notes are on the crystal's structure and ground state.", "Without a U, r²SCAN+rVV10 can turn an insulating salt or complex with moments into a metal.", "r²SCAN+rVV10 can give a metal moments that are too large, or that the real one lacks, and can choose the wrong order."], "caution": "The crystal's structure or ground state is in some doubt; see the notes after the results.", "structure": {"cell": {"a": 21.914, "b": 5.615, "c": 11.437, "beta": 99.34}, "sites": [["Fe", "4c", 0.25, 0.25, 0], ["C", "8f", 0.1105, 0.1214, 0.0039], ["C", "8f", 0.1158, 0.1758, 0.6278], ["C", "8f", 0.1483, 0.4225, 0.355], ["O", "8f", 0.2484, 0.0204, 0.8523], ["N", "8f", 0.0133, 0.0729, 0.5384], ["N", "8f", 0.0756, 0.0386, 0.5537], ["N", "8f", 0.1689, 0.0816, 0.046], ["N", "8f", 0.1723, 0.1062, 0.6244], ["N", "8f", 0.1949, 0.4838, 0.898], ["H", "8f", 0.0917, 0.2552, 0.9409], ["H", "8f", 0.1011, 0.3209, 0.6789], ["H", "8f", 0.2266, 0.0448, 0.7718], ["H", "8f", 0.2342, 0.3602, 0.6411], ["S", "8f", 0.0832, 0.3085, 0.2957]], "relaxed_in": "r²SCAN+rVV10", "starting_structure": "a measured one from the Crystallography Open Database"}, "ground_state": {"method": "r²SCAN+rVV10", "program": "dft", "energy_above_hull_meV_per_atom": 338, "magnetic_order": "ferromagnetic", "kind_of_order_is_decided_in_this_method": false}, "notes_on_the_results": {"notes": ["The sums over the Fermi surface didn't settle. Its pockets are too small for the densest k-meshes that were used.", "The remaining notes are on the crystal's structure and ground state.", "The magnetic order is undecided, since the lowest states are too close to rank with confidence.", "The ground state's Fermi level lies about 0.3 eV above a gap of about 1.3 eV, with 2 electrons between them for every 58 atoms, and about 0.9 eV below a gap of about 1.4 eV, with 8 holes between them for every 58 atoms."]}, "run_times": {"this_calculation": ["r²SCAN+rVV10 single point with band energies, 43 runs (58 atoms, 144 k-points, spin-polarised): from 2.0 min (bands at 43 k-points) to 4.8 min (bands at 442 k-points) on 16 vCPUs (AMD EPYC), summing to 2.4 h.", "BoltzTraP2, band interpolation and Boltzmann transport, 5 runs (58 atoms, 4 bands): from 2 s (43 irreducible k-points) to 16 s (1,828 irreducible k-points) on 4 vCPUs (AMD EPYC), summing to 27 s.", "BoltzTraP2, band interpolation and Boltzmann transport, 2 runs (58 atoms, 4 bands): 50 s (4,858 irreducible k-points) and 7.0 min (10,093 irreducible k-points) on 32 vCPUs (AMD EPYC).", "Together these used 43 vCPU-hours."]}}